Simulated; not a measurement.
{"material": "amorphous SiO₂/largely crystalline HfO₂ with an oxide layer of 75% La and 25% Tl", "family": "dipole layers between amorphous silica and largely crystalline hafnia", "design": {"dopant": "Tl", "codopant": "La", "share": 75}, "added_cations_1e14_per_cm2": {"La": 5.44, "Tl": 1.81}, "method": "Learned potentials made this structure. NEP89 quenched the two films, and PET-MAD relaxed them, and then, with every mass set to 25 u, melted the middle of the stack at 5000 K, held it at 3200 K for 4.5 ps, cooled it to 1400 K in 9 ps and then to 100 K, and relaxed it. r²SCAN at 500 eV (PAW, Γ point, dipole correction) then relaxed it for up to 12 steps, towards 0.12 eV/Å. Atoms tagged 0 stayed where the potentials put them, and those tagged 2 moved as one body. The undoped stacks' and crystalline oxides' values were calculated beforehand in the DFT code, with the same PAW files. A threshold shift is the vacuum step of a blank, which is the same stack with a layer of HfO₂, less this stack's.", "check_against_measurements": "This method missed its check: for six elements, differences between mean shifts were 0.32 V off, where 0.25 was allowed and predicting no change gives 0.44. That supports a large change's direction, and not its size. The other quantities are unchecked. No measured shift was compared for Tl.", "limits": "There is no silicon channel, gate metal or fixed charge, and the layer was put at the interface by hand. The potentials have no explicit long-range electrostatics. PET-MAD's energies favour large dipoles more than r²SCAN's do, so it probably exaggerates differences between layers. The slab's free faces can set its gap. The melt's height is fixed by an assumed volume for each oxide, which the added thickness mostly repeats.", "note": "This is one small glass. Its step scatters from glass to glass by 0.6 to 1.2 V, depending on the layer, so only the mean of many is a prediction. A state's shares are as the DFT code divides it among the atoms, and another division would give other shares.", "zero_of_the_shifts": "The blank only adds HfO₂ to HfO₂, which should shift nothing, yet its vacuum step lies 0.26 ± 0.05 V from that of the stack with no layer, for an unknown cause. So the zero of these shifts is unsure by about that much, and those from the blank were mostly more negative than the measured ones.", "threshold_shift_of_all_cells_V": {"mean": -0.825, "standard_error": 0.069, "cells": 127, "mean_from_the_stack_with_no_layer": -0.556}, "r2SCAN": {"vacuum_step_hafnia_less_silica_eV": 0.294, "slab_gap_eV": 3.633, "highest_filled_state_shares": {"O": 0.95, "Si": 0.0, "Hf": 0.05, "Tl": 0.0, "La": 0.0}, "lowest_empty_state_shares": {"O": 0.43, "Si": 0.04, "Hf": 0.01, "Tl": 0.3, "La": 0.21}, "threshold_shift_V": -1.794, "largest_force_left_eV_per_angstrom": 0.117, "dopants": {"La": {"effective_coordination_number": 5.45, "oxygen_bond_angstrom": 2.41, "share_of_its_oxygens_on_Si": 0.43, "share_of_its_oxygens_on_Hf": 0.8}, "Tl": {"effective_coordination_number": 5.2, "oxygen_bond_angstrom": 2.8, "share_of_its_oxygens_on_Si": 0.92, "share_of_its_oxygens_on_Hf": 0.33}}, "Si_O_Si_bridges": 39, "oxygens_on_one_Si": 18, "O_O_bonds": 0}, "structure_from_the_learned_potentials": {"cell_angstrom": [10.5, 10.5, 30.0], "elements": "O Si O O O O Si O O O Si O O O Si O O Si O Si O Si O O O Si O Si Si O Si Si O O O O Si O O O O O Si O O O O O Si Si Si Si O O O O O O O O Si O O Si Si Si O O Si O Si O O Hf O Hf Hf Hf Hf O Hf O Hf Hf O O Hf O Hf O Hf O Hf O O Hf O O O Hf O Hf O O O O O O O O O O Hf O O O O O O O O O O O Hf Hf Hf O Hf O O Hf O O O O Hf O Hf O Hf O O O Tl La O O O O La Tl O O O La O O O La La La", "tags": "010100001001101001000101011101000010001111011110110101011011111010010011112211221221121212112222111112212221122121222111122212211112121112222121111111111111111111", "positions_angstrom": [[2.121, 7.28, 5.47], [8.192, 2.025, 13.431], [10.264, 1.556, 8.205], [6.612, 7.034, 10.626], [2.691, 8.242, 7.96], [8.355, 8.876, 7.025], [4.831, 10.38, 6.354], [0.05, 10.174, 6.244], [4.038, 0.171, 12.723], [6.27, 8.581, 8.592], [0.687, 0.964, 6.981], [0.019, 6.658, 13.794], [1.394, 2.377, 10.102], [10.127, 7.461, 5.841], [1.644, 6.982, 14.092], [0.096, 8.623, 8.257], [5.405, 4.219, 6.62], [6.264, 8.553, 10.202], [1.073, 3.748, 7.81], [0.381, 2.865, 8.964], [3.674, 9.359, 5.775], [8.754, 4.225, 11.014], [3.021, 3.514, 5.947], [9.697, 1.871, 14.125], [0.8, 4.905, 5.486], [5.401, 7.096, 16.22], [8.467, 8.231, 12.802], [8.346, 9.77, 12.119], [0.868, 6.426, 6.054], [6.845, 7.108, 17.019], [1.425, 3.586, 6.235], [3.498, 0.993, 8.576], [4.831, 1.484, 5.88], [4.603, 10.494, 7.946], [6.993, 2.757, 14.22], [6.742, 6.724, 6.863], [9.913, 8.779, 6.795], [4.023, 2.496, 8.178], [3.56, 0.771, 10.173], [0.052, 7.863, 11.506], [3.589, 2.722, 13.131], [7.364, 4.528, 10.253], [6.857, 8.356, 7.107], [9.762, 10.364, 11.658], [2.206, 9.458, 11.333], [9.789, 3.793, 9.819], [7.334, 9.558, 10.854], [1.055, 6.288, 7.672], [1.641, 7.93, 11.404], [9.58, 7.062, 12.511], [1.317, 7.613, 8.562], [8.326, 2.03, 17.511], [0.813, 2.128, 5.832], [2.461, 5.703, 14.652], [2.126, 0.716, 7.724], [5.495, 6.963, 19.768], [5.036, 5.044, 11.363], [6.137, 9.443, 6.111], [8.669, 2.952, 12.067], [1.83, 7.155, 10.006], [3.75, 10.081, 11.269], [9.115, 5.622, 11.847], [2.355, 7.1, 12.578], [5.452, 5.758, 7.233], [3.579, 1.297, 13.864], [3.242, 7.932, 6.442], [4.287, 6.706, 6.626], [7.715, 0.484, 13.042], [4.372, 2.923, 6.635], [5.309, 5.519, 8.84], [6.092, 5.534, 10.292], [7.62, 3.351, 16.851], [7.472, 0.848, 16.708], [2.611, 4.876, 16.546], [2.518, 3.315, 22.509], [4.268, 4.73, 22.995], [0.766, 5.962, 19.187], [9.482, 3.357, 20.347], [4.268, 9.977, 23.008], [6.022, 5.842, 22.714], [6.216, 8.735, 20.396], [9.517, 3.312, 22.513], [0.768, 4.727, 22.995], [2.423, 8.497, 20.468], [4.428, 3.93, 15.846], [2.518, 0.59, 22.712], [9.508, 8.621, 20.302], [4.267, 8.603, 24.48], [7.155, 9.302, 16.794], [7.764, 3.354, 24.467], [5.817, 2.551, 16.107], [1.276, 6.228, 17.196], [9.519, 2.061, 24.097], [2.517, 8.564, 22.525], [4.265, 3.358, 24.466], [0.769, 9.975, 23.008], [9.815, 9.881, 18.699], [8.19, 2.158, 19.154], [0.528, 2.07, 20.169], [0.654, 1.748, 15.654], [6.235, 9.562, 18.563], [7.77, 4.727, 22.998], [0.768, 6.162, 24.526], [7.816, 9.934, 20.931], [4.269, 0.918, 24.525], [6.015, 3.317, 22.511], [6.016, 8.565, 22.525], [0.803, 4.536, 20.846], [7.766, 4.306, 20.856], [0.769, 0.917, 24.526], [0.771, 3.356, 24.465], [1.572, 0.501, 16.926], [2.518, 7.308, 24.104], [4.106, 4.247, 20.778], [7.774, 6.161, 24.528], [9.518, 0.584, 22.717], [6.02, 0.59, 22.714], [5.831, 4.357, 18.714], [9.758, 4.582, 18.84], [4.214, 6.362, 17.122], [0.858, 9.912, 20.844], [9.52, 5.84, 22.71], [9.516, 8.561, 22.523], [4.268, 6.163, 24.524], [4.325, 5.577, 19.167], [7.767, 9.975, 23.01], [6.019, 2.065, 24.095], [9.758, 7.252, 18.614], [2.355, 3.149, 20.324], [5.216, 1.812, 17.83], [2.904, 1.479, 19.432], [2.519, 2.066, 24.094], [4.266, 9.487, 20.823], [2.517, 5.842, 22.71], [8.819, 8.806, 15.981], [2.183, 9.317, 18.657], [0.932, 0.506, 18.969], [7.769, 0.916, 24.53], [9.52, 7.308, 24.104], [0.768, 8.603, 24.48], [6.02, 7.31, 24.106], [0.618, 7.383, 20.678], [7.764, 8.602, 24.481], [7.872, 7.473, 20.425], [2.946, 4.53, 10.006], [4.462, 4.812, 13.556], [1.958, 1.008, 14.143], [5.626, 6.366, 14.808], [1.453, 3.436, 15.888], [4.491, 1.14, 15.207], [0.354, 8.48, 16.81], [8.185, 5.423, 15.23], [9.907, 1.834, 17.258], [2.719, 6.721, 19.643], [4.784, 8.961, 10.77], [3.958, 10.465, 17.507], [1.746, 8.295, 14.944], [5.277, 8.758, 16.061], [2.519, 4.322, 18.6], [5.972, 2.59, 20.063], [7.704, 5.831, 18.86], [0.784, 1.325, 12.053]]}, "structure_after_r2SCAN": {"cell_angstrom": [10.5, 10.5, 30.0], "elements": "O Si O O O O Si O O O Si O O O Si O O Si O Si O Si O O O Si O Si Si O Si Si O O O O Si O O O O O Si O O O O O Si Si Si Si O O O O O O O O Si O O Si Si Si O O Si O Si O O Hf O Hf Hf Hf Hf O Hf O Hf Hf O O Hf O Hf O Hf O Hf O O Hf O O O Hf O Hf O O O O O O O O O O Hf O O O O O O O O O O O Hf Hf Hf O Hf O O Hf O O O O Hf O Hf O Hf O O O Tl La O O O O La Tl O O O La O O O La La La", "tags": "010100001001101001000101011101000010001111011110110101011011111010010011112211221221121212112222111112212221122121222111122212211112121112222121111111111111111111", "positions_angstrom": [[2.121, 7.28, 5.47], [8.095, 1.95, 13.417], [10.264, 1.556, 8.205], [6.607, 6.992, 10.61], [2.691, 8.242, 7.96], [8.355, 8.876, 7.025], [4.831, 10.38, 6.354], [0.05, 10.174, 6.244], [3.999, 0.049, 12.711], [6.27, 8.581, 8.592], [0.687, 0.964, 6.981], [-0.063, 6.564, 13.771], [1.401, 2.372, 10.09], [10.127, 7.461, 5.841], [1.561, 6.843, 14.095], [0.096, 8.623, 8.257], [5.405, 4.219, 6.62], [6.237, 8.511, 10.2], [1.073, 3.748, 7.81], [0.381, 2.865, 8.964], [3.674, 9.359, 5.775], [8.698, 4.159, 11.006], [3.021, 3.514, 5.947], [9.599, 1.784, 14.106], [0.8, 4.905, 5.486], [5.214, 6.91, 16.233], [8.418, 8.177, 12.781], [8.309, 9.716, 12.106], [0.868, 6.426, 6.054], [6.665, 6.892, 17.014], [1.425, 3.586, 6.235], [3.498, 0.993, 8.576], [4.831, 1.484, 5.88], [4.603, 10.494, 7.946], [6.873, 2.654, 14.194], [6.742, 6.724, 6.863], [9.913, 8.779, 6.795], [4.023, 2.496, 8.178], [3.537, 0.712, 10.161], [0.0, 7.772, 11.481], [3.374, 2.556, 13.077], [7.327, 4.466, 10.212], [6.857, 8.356, 7.107], [9.728, 10.31, 11.658], [2.161, 9.385, 11.314], [9.769, 3.754, 9.827], [7.307, 9.517, 10.835], [1.055, 6.288, 7.672], [1.59, 7.866, 11.414], [9.512, 6.992, 12.493], [1.317, 7.613, 8.562], [8.166, 1.846, 17.482], [0.813, 2.128, 5.832], [2.304, 5.499, 14.614], [2.126, 0.716, 7.724], [5.331, 6.711, 19.743], [5.036, 5.009, 11.384], [6.137, 9.443, 6.111], [8.586, 2.889, 12.051], [1.818, 7.13, 9.998], [3.702, 10.004, 11.245], [9.044, 5.558, 11.825], [2.281, 7.013, 12.587], [5.452, 5.758, 7.233], [3.442, 1.137, 13.84], [3.242, 7.932, 6.442], [4.287, 6.706, 6.626], [7.64, 0.409, 13.017], [4.372, 2.923, 6.635], [5.309, 5.519, 8.84], [6.077, 5.493, 10.298], [7.461, 3.178, 16.851], [7.303, 0.662, 16.691], [2.45, 4.675, 16.537], [2.346, 3.029, 22.513], [4.096, 4.443, 22.999], [0.589, 5.72, 19.183], [9.319, 3.106, 20.347], [4.095, 9.69, 23.012], [5.85, 5.555, 22.718], [6.04, 8.473, 20.406], [9.344, 3.025, 22.517], [0.595, 4.44, 22.999], [2.259, 8.223, 20.478], [4.293, 3.769, 15.817], [2.345, 0.303, 22.716], [9.329, 8.358, 20.3], [4.094, 8.316, 24.484], [6.985, 9.117, 16.809], [7.592, 3.068, 24.471], [5.659, 2.382, 16.125], [1.102, 5.998, 17.188], [9.346, 1.774, 24.101], [2.345, 8.277, 22.529], [4.092, 3.071, 24.47], [0.597, 9.689, 23.012], [9.644, 9.654, 18.698], [8.036, 1.924, 19.125], [0.364, 1.821, 20.153], [0.524, 1.517, 15.661], [6.079, 9.348, 18.585], [7.598, 4.441, 23.002], [0.595, 5.875, 24.53], [7.65, 9.662, 20.933], [4.096, 0.632, 24.529], [5.843, 3.031, 22.515], [5.843, 8.278, 22.529], [0.636, 4.273, 20.841], [7.585, 4.027, 20.84], [0.596, 0.631, 24.53], [0.598, 3.069, 24.469], [1.384, 0.242, 16.938], [2.346, 7.022, 24.108], [3.945, 3.987, 20.771], [7.601, 5.875, 24.532], [9.345, 0.298, 22.721], [5.848, 0.303, 22.718], [5.647, 4.114, 18.675], [9.585, 4.337, 18.847], [4.037, 6.157, 17.123], [0.694, 9.647, 20.845], [9.347, 5.553, 22.714], [9.344, 8.274, 22.527], [4.096, 5.876, 24.528], [4.154, 5.325, 19.169], [7.594, 9.688, 23.014], [5.846, 1.779, 24.099], [9.584, 7.015, 18.613], [2.187, 2.904, 20.318], [5.051, 1.597, 17.81], [2.746, 1.23, 19.436], [2.346, 1.779, 24.098], [4.094, 9.216, 20.829], [2.344, 5.555, 22.714], [8.632, 8.578, 15.987], [2.027, 9.051, 18.664], [0.777, 0.236, 19.011], [7.596, 0.63, 24.534], [9.347, 7.021, 24.108], [0.596, 8.316, 24.484], [5.848, 7.024, 24.11], [0.444, 7.123, 20.68], [7.591, 8.315, 24.485], [7.697, 7.208, 20.427], [2.917, 4.525, 10.077], [4.339, 4.629, 13.563], [1.834, 0.79, 14.116], [5.437, 6.221, 14.796], [1.387, 3.167, 15.876], [4.352, 1.002, 15.175], [0.181, 8.251, 16.822], [7.985, 5.365, 15.206], [9.732, 1.666, 17.182], [2.547, 6.45, 19.664], [4.741, 8.888, 10.736], [3.773, 10.252, 17.525], [1.684, 8.119, 15.001], [5.092, 8.572, 16.1], [2.369, 4.068, 18.573], [5.816, 2.364, 20.082], [7.527, 5.574, 18.849], [0.704, 1.336, 12.076]]}, "run_times": ["melt and quench of 2 cells with the learned potential PET-MAD, 64 runs (162 atoms): 4,202 to 8,250 s each on 4 vCPUs (AMD EPYC).", "r²SCAN relaxation, 127 runs (162 atoms): 141 to 1,299 s each on 16 vCPUs (AMD EPYC, Intel Xeon).", "HSE06 single point, 4 runs (162 atoms): 503 to 770 s each on 16 vCPUs (AMD EPYC, Intel Xeon)."]}